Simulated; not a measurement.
{"material": "amorphous SiO₂/largely crystalline HfO₂ with an oxide layer of 75% Al and 25% Sr", "family": "dipole layers between amorphous silica and largely crystalline hafnia", "design": {"dopant": "Al", "codopant": "Sr", "share": 25}, "added_cations_1e14_per_cm2": {"Al": 5.44, "Sr": 1.81}, "method": "Learned potentials made this structure. NEP89 quenched the two films, and PET-MAD relaxed them, and then, with every mass set to 25 u, melted the middle of the stack at 5000 K, held it at 3200 K for 4.5 ps, cooled it to 1400 K in 9 ps and then to 100 K, and relaxed it. r²SCAN at 500 eV (PAW, Γ point, dipole correction) then relaxed it for up to 12 steps, towards 0.12 eV/Å. Atoms tagged 0 stayed where the potentials put them, and those tagged 2 moved as one body. The undoped stacks' and crystalline oxides' values were calculated beforehand in the DFT code, with the same PAW files. A threshold shift is the vacuum step of a blank, which is the same stack with a layer of HfO₂, less this stack's.", "check_against_measurements": "This method missed its check: for six elements, differences between mean shifts were 0.32 V off, where 0.25 was allowed and predicting no change gives 0.44. That supports a large change's direction, and not its size. The other quantities are unchecked. Measured with Al alone, in other stacks: +40 mV for each 10¹⁴/cm² (Suarez-Segovia et al., IEEE Electron Device Letters), and +0.12 V for 0.56 nm of its oxide (Zheng et al., IEEE Transactions on Electron Devices, 2022). Measured with Sr alone, in other stacks: the most negative of five caps of unknown dose (Kirsch et al., Applied Physics Letters, 2008), whose shifts were 0.25 to 0.6 V in size (Sivasubramani et al., VLSI Symposium 2007).", "limits": "There is no silicon channel, gate metal or fixed charge, and the layer was put at the interface by hand. The potentials have no explicit long-range electrostatics. PET-MAD's energies favour large dipoles more than r²SCAN's do, so it probably exaggerates differences between layers. The slab's free faces can set its gap. The melt's height is fixed by an assumed volume for each oxide, which the added thickness mostly repeats.", "note": "This is one small glass. Its step scatters from glass to glass by 0.6 to 1.2 V, depending on the layer, so only the mean of many is a prediction. A state's shares are as the DFT code divides it among the atoms, and another division would give other shares.", "zero_of_the_shifts": "The blank only adds HfO₂ to HfO₂, which should shift nothing, yet its vacuum step lies 0.26 ± 0.05 V from that of the stack with no layer, for an unknown cause. So the zero of these shifts is unsure by about that much, and those from the blank were mostly more negative than the measured ones. This layer's mean shift is negative from the blank and positive from the stack with no layer, so the calculation doesn't show which way it moves a threshold.", "threshold_shift_of_all_cells_V": {"mean": -0.218, "standard_error": 0.081, "cells": 128, "mean_from_the_stack_with_no_layer": 0.046}, "r2SCAN": {"vacuum_step_hafnia_less_silica_eV": 0.181, "slab_gap_eV": 3.024, "highest_filled_state_shares": {"Si": 0.0, "O": 0.95, "Hf": 0.05, "Al": 0.0, "Sr": 0.0}, "lowest_empty_state_shares": {"Si": 0.41, "O": 0.58, "Hf": 0.0, "Al": 0.0, "Sr": 0.0}, "threshold_shift_V": -1.786, "largest_force_left_eV_per_angstrom": 0.063, "dopants": {"Al": {"effective_coordination_number": 4.06, "oxygen_bond_angstrom": 1.79, "share_of_its_oxygens_on_Si": 0.33, "share_of_its_oxygens_on_Hf": 0.67}, "Sr": {"effective_coordination_number": 5.38, "oxygen_bond_angstrom": 2.56, "share_of_its_oxygens_on_Si": 0.5, "share_of_its_oxygens_on_Hf": 0.7}}, "Si_O_Si_bridges": 43, "oxygens_on_one_Si": 10, "O_O_bonds": 0}, "structure_from_the_learned_potentials": {"cell_angstrom": [10.5, 10.5, 29.0], "elements": "Si Si O O Si O O Si O Si Si Si O O O O Si Si O O O O Si O O O O O Si O Si O O O O O Si O Si O Si O O O O O O O O O Si O Si Si Si Si O Si O O O O O Si Si O O O O O O Si O Hf O Hf O O O O O O O O O Hf O Hf Hf O O O O O O Hf Hf O Hf Hf O O O O O O Hf Hf O Hf Hf Hf O O Hf O Hf O O Hf O Hf O O Hf Hf O Hf O O O O O O Hf O O O O Hf O Hf O O O O O O Al Al O Al O Al O Sr O O Al O Sr O Al", "tags": "0110000100011010001011010101101001010110101110000001011100011110110101012221211111212112122112121111211222211121222122222222121122211122112211111111111111111111111", "positions_angstrom": [[4.136, 7.156, 6.463], [7.61, 8.587, 13.465], [7.743, 2.89, 11.069], [8.192, 3.64, 8.781], [0.783, 10.255, 6.115], [3.46, 0.611, 9.147], [5.888, 6.121, 8.682], [2.62, 4.638, 12.457], [10.328, 5.417, 8.06], [1.398, 2.364, 6.608], [1.23, 7.497, 6.034], [3.587, 8.65, 11.602], [7.925, 8.062, 11.936], [1.045, 3.868, 6.185], [2.006, 3.516, 9.457], [9.166, 0.664, 8.98], [3.33, 0.616, 7.54], [4.938, 7.411, 9.078], [3.737, 7.444, 15.704], [4.761, 0.127, 7.0], [6.366, 2.671, 14.33], [6.44, 7.442, 14.03], [5.347, 4.935, 7.66], [3.81, 10.276, 11.538], [4.253, 4.158, 8.569], [4.003, 8.139, 13.015], [7.31, 9.97, 7.216], [1.236, 6.367, 10.056], [8.913, 7.105, 11.06], [4.71, 5.647, 6.344], [8.642, 2.377, 9.772], [0.608, 2.029, 7.99], [0.932, 1.259, 5.48], [1.61, 1.183, 10.624], [3.703, 7.352, 8.022], [3.536, 4.881, 11.111], [5.804, 9.42, 7.284], [4.006, 2.417, 10.794], [6.726, 5.744, 14.185], [8.168, 1.87, 6.834], [1.016, 2.272, 9.565], [9.794, 10.191, 6.711], [9.336, 4.16, 12.71], [2.279, 0.165, 19.629], [1.881, 6.085, 12.702], [0.265, 6.257, 5.591], [1.03, 7.616, 7.664], [5.348, 8.243, 6.216], [2.071, 10.156, 7.133], [5.714, 8.797, 8.788], [7.937, 3.423, 7.208], [10.138, 2.629, 10.433], [8.584, 0.428, 7.458], [3.243, 0.985, 10.659], [3.529, 3.761, 9.957], [1.245, 7.02, 11.542], [6.418, 3.913, 7.031], [10.377, 4.962, 6.498], [2.784, 7.264, 5.606], [4.361, 7.667, 10.554], [10.21, 7.118, 12.062], [8.019, 5.571, 15.044], [6.766, 4.986, 12.724], [0.256, 6.779, 8.829], [9.45, 8.991, 16.08], [5.431, 5.206, 14.953], [2.973, 2.084, 6.91], [9.486, 7.54, 9.576], [0.846, 8.879, 5.264], [8.305, 5.622, 10.824], [8.918, 4.305, 6.253], [7.996, 4.375, 11.853], [3.56, 0.274, 23.672], [10.179, 7.272, 22.209], [6.046, 2.023, 21.908], [8.699, 5.474, 19.567], [6.043, 5.522, 21.916], [6.709, 0.897, 16.493], [1.368, 2.229, 15.896], [10.044, 1.977, 18.106], [4.498, 7.291, 20.136], [2.614, 8.034, 18.178], [0.794, 9.02, 21.916], [4.741, 9.668, 15.398], [0.792, 5.523, 21.922], [0.723, 7.052, 18.168], [4.496, 5.618, 17.778], [2.266, 2.023, 23.3], [3.192, 1.663, 16.357], [8.808, 3.771, 23.677], [8.769, 2.028, 21.713], [4.09, 1.59, 14.519], [7.444, 0.324, 19.122], [3.522, 2.03, 21.716], [4.627, 1.509, 17.934], [10.179, 3.772, 22.206], [3.571, 1.897, 19.599], [9.845, 5.402, 17.855], [0.569, 3.724, 17.394], [8.722, 2.095, 19.619], [6.044, 9.021, 21.913], [9.933, 0.344, 20.05], [10.196, 7.063, 19.965], [3.52, 9.02, 21.72], [3.557, 3.772, 23.675], [8.766, 5.521, 21.72], [2.265, 5.521, 23.305], [3.692, 9.088, 19.622], [8.32, 8.911, 17.244], [8.623, 8.999, 19.28], [2.265, 9.021, 23.304], [0.799, 0.351, 18.274], [8.808, 0.275, 23.667], [8.806, 7.272, 23.679], [7.514, 9.021, 23.301], [4.918, 9.328, 17.997], [10.182, 0.273, 22.2], [6.367, 3.771, 23.726], [3.517, 5.521, 21.719], [7.516, 2.023, 23.297], [3.557, 7.271, 23.674], [4.932, 0.273, 22.202], [6.369, 0.274, 23.726], [1.117, 3.771, 23.732], [3.658, 5.538, 19.533], [7.514, 5.521, 23.304], [6.791, 9.944, 13.414], [3.606, 5.428, 16.103], [1.119, 0.273, 23.727], [1.116, 7.274, 23.736], [6.366, 7.273, 23.729], [9.676, 3.286, 15.924], [4.803, 0.281, 20.14], [9.936, 3.754, 20.139], [4.928, 3.772, 22.201], [8.768, 9.018, 21.718], [4.406, 3.727, 20.047], [7.705, 7.225, 19.441], [0.794, 2.024, 21.913], [4.929, 7.27, 22.203], [1.617, 5.146, 16.27], [5.967, 0.733, 14.714], [7.654, 3.737, 18.973], [2.142, 2.459, 18.255], [0.039, 7.756, 16.255], [0.063, 9.03, 18.473], [10.156, 1.583, 13.549], [3.479, 4.34, 13.752], [5.994, 0.301, 18.038], [10.448, 2.825, 12.449], [10.092, 0.034, 16.063], [4.749, 3.349, 14.461], [2.438, 10.327, 16.878], [4.777, 8.184, 14.492], [8.812, 8.626, 14.539], [10.299, 5.804, 14.667], [1.815, 5.425, 18.911], [4.14, 3.48, 16.158], [3.614, 8.936, 16.779], [1.976, 8.444, 11.419], [7.291, 3.616, 16.499], [1.502, 3.524, 12.246], [10.292, 1.684, 15.263]]}, "structure_after_r2SCAN": {"cell_angstrom": [10.5, 10.5, 29.0], "elements": "Si Si O O Si O O Si O Si Si Si O O O O Si Si O O O O Si O O O O O Si O Si O O O O O Si O Si O Si O O O O O O O O O Si O Si Si Si Si O Si O O O O O Si Si O O O O O O Si O Hf O Hf O O O O O O O O O Hf O Hf Hf O O O O O O Hf Hf O Hf Hf O O O O O O Hf Hf O Hf Hf Hf O O Hf O Hf O O Hf O Hf O O Hf Hf O Hf O O O O O O Hf O O O O Hf O Hf O O O O O O Al Al O Al O Al O Sr O O Al O Sr O Al", "tags": "0110000100011010001011010101101001010110101110000001011100011110110101012221211111212112122112121111211222211121222122222222121122211122112211111111111111111111111", "positions_angstrom": [[4.136, 7.156, 6.463], [7.802, 8.355, 13.508], [7.771, 2.763, 11.051], [8.192, 3.64, 8.781], [0.783, 10.255, 6.115], [3.46, 0.611, 9.147], [5.888, 6.121, 8.682], [2.75, 4.5, 12.487], [10.328, 5.417, 8.06], [1.398, 2.364, 6.608], [1.23, 7.497, 6.034], [3.651, 8.596, 11.661], [8.01, 7.846, 11.964], [1.045, 3.868, 6.185], [2.038, 3.482, 9.456], [9.166, 0.664, 8.98], [3.33, 0.616, 7.54], [4.938, 7.411, 9.078], [3.998, 7.192, 15.681], [4.761, 0.127, 7.0], [6.554, 2.479, 14.355], [6.625, 7.234, 14.093], [5.347, 4.935, 7.66], [3.821, 10.223, 11.529], [4.253, 4.158, 8.569], [4.243, 8.112, 13.016], [7.31, 9.97, 7.216], [1.297, 6.382, 10.024], [9.007, 6.923, 11.094], [4.71, 5.647, 6.344], [8.683, 2.346, 9.75], [0.608, 2.029, 7.99], [0.932, 1.259, 5.48], [1.621, 1.145, 10.624], [3.703, 7.352, 8.022], [3.607, 4.816, 11.112], [5.804, 9.42, 7.284], [4.041, 2.362, 10.781], [6.881, 5.533, 14.25], [8.168, 1.87, 6.834], [1.038, 2.25, 9.57], [9.794, 10.191, 6.711], [9.414, 3.903, 12.763], [2.611, -0.268, 19.61], [2.012, 5.948, 12.715], [0.265, 6.257, 5.591], [1.03, 7.616, 7.664], [5.348, 8.243, 6.216], [2.071, 10.156, 7.133], [5.714, 8.797, 8.788], [7.937, 3.423, 7.208], [10.171, 2.6, 10.419], [8.584, 0.428, 7.458], [3.256, 0.94, 10.673], [3.564, 3.714, 9.956], [1.344, 6.895, 11.576], [6.418, 3.913, 7.031], [10.377, 4.962, 6.498], [2.784, 7.264, 5.606], [4.358, 7.635, 10.546], [10.308, 6.929, 12.076], [8.174, 5.322, 15.096], [6.9, 4.849, 12.754], [0.256, 6.779, 8.829], [9.716, 8.658, 16.06], [5.575, 4.971, 14.974], [2.973, 2.084, 6.91], [9.487, 7.466, 9.609], [0.846, 8.879, 5.264], [8.47, 5.418, 10.852], [8.918, 4.305, 6.253], [8.103, 4.197, 11.892], [3.89, -0.175, 23.66], [10.509, 6.822, 22.196], [6.376, 1.573, 21.896], [9.032, 5.077, 19.578], [6.373, 5.072, 21.903], [7.022, 0.624, 16.483], [1.624, 1.922, 15.91], [10.345, 1.558, 18.081], [4.835, 6.856, 20.12], [2.925, 7.663, 18.143], [1.124, 8.571, 21.904], [4.977, 9.478, 15.432], [1.122, 5.073, 21.909], [1.032, 6.644, 18.123], [4.9, 5.27, 17.815], [2.596, 1.574, 23.288], [3.447, 1.336, 16.359], [9.138, 3.322, 23.665], [9.099, 1.578, 21.7], [4.316, 1.352, 14.51], [7.741, -0.057, 19.101], [3.852, 1.58, 21.704], [4.918, 1.133, 17.897], [10.509, 3.323, 22.193], [3.884, 1.46, 19.597], [10.141, 5.032, 17.844], [0.865, 3.342, 17.456], [9.034, 1.683, 19.607], [6.374, 8.572, 21.901], [10.236, -0.078, 20.031], [10.561, 6.609, 19.956], [3.85, 8.571, 21.707], [3.887, 3.322, 23.662], [9.096, 5.072, 21.708], [2.595, 5.071, 23.293], [4.035, 8.653, 19.614], [8.597, 8.58, 17.232], [8.924, 8.61, 19.26], [2.595, 8.571, 23.291], [1.098, -0.064, 18.297], [9.138, -0.175, 23.655], [9.136, 6.822, 23.666], [7.844, 8.571, 23.289], [5.226, 8.96, 17.965], [10.512, -0.177, 22.188], [6.697, 3.321, 23.714], [3.847, 5.072, 21.706], [7.846, 1.574, 23.285], [3.887, 6.822, 23.661], [5.262, -0.177, 22.19], [6.699, -0.176, 23.714], [1.447, 3.321, 23.72], [4.016, 5.092, 19.552], [7.844, 5.071, 23.291], [7.045, 9.746, 13.449], [3.855, 5.197, 16.227], [1.449, -0.176, 23.714], [1.446, 6.825, 23.724], [6.696, 6.823, 23.717], [9.927, 2.976, 15.965], [5.129, -0.148, 20.114], [10.3, 3.32, 20.092], [5.258, 3.322, 22.189], [9.098, 8.569, 21.706], [4.754, 3.277, 20.027], [8.048, 6.824, 19.417], [1.124, 1.574, 21.901], [5.259, 6.82, 22.19], [1.849, 4.886, 16.328], [6.218, 0.534, 14.732], [7.983, 3.341, 18.992], [2.438, 2.062, 18.277], [0.293, 7.416, 16.22], [0.357, 8.606, 18.462], [10.396, 1.35, 13.577], [3.659, 4.107, 13.708], [6.301, -0.06, 17.999], [10.587, 2.636, 12.512], [10.366, -0.313, 16.025], [4.91, 3.124, 14.477], [2.677, 9.99, 16.86], [4.993, 8.01, 14.5], [9.039, 8.322, 14.531], [10.48, 5.431, 14.768], [2.193, 5.03, 18.873], [4.277, 3.22, 16.162], [3.872, 8.639, 16.79], [2.046, 8.341, 11.572], [7.535, 3.352, 16.55], [1.594, 3.417, 12.27], [10.54, 1.375, 15.305]]}, "run_times": ["melt and quench of 2 cells with the learned potential PET-MAD, 64 runs (163 atoms): 3,071 to 5,896 s each on 4 vCPUs (AMD EPYC, Intel Xeon).", "r²SCAN relaxation, 128 runs (163 atoms): 116 to 960 s each on 16 vCPUs (AMD EPYC, Intel Xeon).", "HSE06 single point, 4 runs (163 atoms): 497 to 855 s each on 16 vCPUs (AMD EPYC, Intel Xeon)."]}